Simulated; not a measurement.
{"formula": "FeCo4Pt3", "space_group": "Immm", "property": "plasma frequency and Fermi velocity", "method": {"name": "r²SCAN", "program": "The DFT code and BoltzTraP2 26.3.1", "known_error": "In our tests on 28 metals, its plasma frequencies missed the measured ones by 13% in the median and were mostly too high, most of all in the magnets Fe and FeSn, at 1.7 and 2.6 times the measured."}, "notes": ["BoltzTraP2 interpolated the bands from 870 irreducible k-points. The sums over the Fermi surface are at 300 K, without spin–orbit coupling. The plasma frequency is Drude's, unscreened. All electrons are taken to have one mean free path λ, which isn't calculated. Correlations that make electrons heavier are left out.", "These are the figures of the magnetic order that is given, and can change much with that order.", "The remaining notes are on the crystal's structure and ground state.", "r²SCAN puts the magnetic metals Cr, Fe and Co too low in energy beside many of their compounds, so one that has been made can seem unstable, most of all where that element is among its competing phases.", "r²SCAN can give a metal moments that are too large, or that the real one lacks, and can choose the wrong order."], "values": {"plasma_frequency_eV": 5.14, "rms_fermi_velocity_1e5_m_per_s": 4.59, "resistivity_times_mean_free_path_1e-16_ohm_m2": 11.4, "lowest_plasma_frequency_eV": 4.67, "highest_plasma_frequency_eV": 5.58, "resistivity_times_mean_free_path_along_best_axis_1e-16_ohm_m2": 9.56, "resistivity_times_mean_free_path_along_worst_axis_1e-16_ohm_m2": 17.0, "spin_polarisation_of_current_percent": 51}, "structure": {"cell": {"a": 3.683, "b": 3.802, "c": 14.714}, "sites": [["Fe", "2a", 0, 0, 0], ["Co", "4i", 0, 0, 0.2513], ["Co", "4j", 0.5, 0, 0.3651], ["Pt", "2c", 0.5, 0.5, 0], ["Pt", "4j", 0.5, 0, 0.1301]], "relaxed_in": "r²SCAN", "starting_structure": "a calculated one from the Alexandria database"}, "ground_state": {"method": "r²SCAN", "program": "dft", "energy_above_hull_meV_per_atom": 42, "magnetic_order": "ferromagnetic"}, "notes_on_the_results": {"notes": ["The plasma frequency is 5.58 eV along a, 5.13 along b and 4.67 along c, with a root mean square of 5.14.", "The resistivity times λ is 9.56 × 10⁻¹⁶ Ω m² along a, 10.1 along b and 17.0 along c, with a harmonic mean of 11.4.", "The mean plasma frequency is 4.47 eV for the majority spin and 2.54 eV for the minority spin, which add in squares. In these sums the two spins have 0.10 and 0.51 states per eV and atom, with root-mean-square velocities of 9.70 and 2.49 × 10⁵ m/s. With one relaxation time, the current's spin polarisation is 51%, in favour of the majority spin."]}, "run_times": {"this_property": ["r²SCAN single point with band energies, 6 runs (8 atoms, 1,125 k-points, spin-polarised): from 23 s (bands at 130 k-points) to 31 s (bands at 320 k-points) on 16 vCPUs (AMD EPYC), summing to 2.7 min.", "BoltzTraP2, band interpolation and Boltzmann transport, 3 runs (8 atoms): from 35 s (17 bands, 870 irreducible k-points) to 38 s (17 bands, 322 irreducible k-points) on 4 vCPUs (Intel Xeon), summing to 1.8 min.", "Together these used 51 vCPU-minutes."]}}